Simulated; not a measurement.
{"formula": "La2MnCo3As4", "space_group": "P-4m2", "property": "magnetic moments under pressure", "method": {"name": "r²SCAN, from cells of slightly less and more volume with the shape and atoms relaxed, at 0 K", "program": "dft", "known_error": "In our tests of r²SCAN on three strongly magnetic metals, the net moment's fall with pressure was within 12% of the measured one in two of them, but three times too small in YFe₂, and in 29 crystals whose d ln m/d ln V was 1 or more, another meta-GGA found no magnetic order in half, and typically differed by a factor of two in the rest."}, "notes": ["The remaining notes are on the crystal's structure and ground state.", "r²SCAN puts the magnetic metals Cr, Fe and Co too low in energy beside many of their compounds, so one that has been made can seem unstable, most of all where that element is among its competing phases.", "r²SCAN can give a metal moments that are too large, or that the real one lacks, and can choose the wrong order."], "caution": "The crystal's structure or ground state is in some doubt; see the notes after the results.", "values": {"log_moment_slope_with_log_volume": 0.89, "hydrostatic_bulk_modulus_GPa": 99.1}, "structure": {"cell": {"a": 4.236, "c": 9.815}, "sites": [["La", "2g", 0, 0.5, 0.2679], ["Mn", "1a", 0, 0, 0], ["Co", "1b", 0.5, 0.5, 0], ["Co", "2g", 0, 0.5, 0.6054], ["As", "1c", 0.5, 0.5, 0.5], ["As", "1d", 0, 0, 0.5], ["As", "2g", 0, 0.5, 0.8534]], "relaxed_in": "r²SCAN", "starting_structure": "a calculated one from the Alexandria database"}, "ground_state": {"method": "r²SCAN", "program": "dft", "energy_above_hull_meV_per_atom": 100, "magnetic_order": "ferrimagnetic"}, "notes_on_the_results": {"notes": ["With 2% less and more volume (steps of 0.02 in ln V), and the shape and atoms relaxed, in the same magnetic order, the pressure changes by +2.07 and −1.90 GPa, which is a bulk modulus of 99.1 GPa. Each 1% of volume changes a by 0.32% and c by 0.37%.", "The integral of the spin density's size, which is 0.63 μB per atom, changes by −1.91% when squeezed and by +1.63% when stretched, so d ln m/d ln V is 0.89. The net moment changes by −0.071 and +0.054 μB per formula unit.", "The remaining notes are on the crystal's structure and ground state.", "In its magnetic order, a distortion shifts atoms by up to 0.01 Å, which is averaged out in the structure that is given."]}, "run_times": {"this_property": ["r²SCAN relaxation in a fixed cell, 6 runs (40 atoms, 144 k-points, spin-polarised): from 13 min to 27 min (both of those: 3 steps) on 16 vCPUs (Intel Xeon), summing to 1.7 h."]}}